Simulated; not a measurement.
{"formula": "Ga0.75B0.25N", "space_group": "P6_3mc", "property": "random alloy", "of": {"alloy": "Ga1-xBxN", "x": 0.25}, "method": {"name": "r²SCAN on a special quasirandom cell of 120 atoms, at 0 K and without the entropy of mixing; the gap is HSE06's without spin–orbit coupling, self-consistent on one k-point, plus what a dense mesh adds in the end members, and with degenerate band edges averaged", "program": "The DFT code, and icet 4.0 for the arrangement", "known_error": "In our tests on 14 alloys of tetrahedral semiconductors, the gap (with spin–orbit coupling, where that was calculated) was on average 0.2 eV narrower than the measured one (mostly at low temperature)."}, "notes": ["The distances are means over each shared site's 4 nearest atoms.", "The formation energy is relative to α-Ga, α-rhombohedral B and N₂ molecules."], "caution": "Some of these results are doubtful; see the notes after them.", "structure": {"cell": {"a": 3.039, "c": 4.94}, "sites": [[{"Ga": 0.75, "B": 0.25}, "2b", "1/3", "2/3", 0], ["N", "2b", "1/3", "2/3", 0.3761]], "relaxed_in": "r²SCAN", "starting_structure": "one between the relaxed GaN and BN, both begun in the structure of GaN, which is a calculated one from the Materials Project"}, "values": {"band_gap_eV": 3.63, "band_gap_with_spin_orbit_eV": 3.63, "gap_type": null, "bowing_at_this_x_eV": null, "end_members_gaps_in_this_structure_eV": {"GaN": 3.2, "BN": 6.53}, "mixing_energy_meV_per_atom": 187.7, "interaction_parameter_eV_per_shared_site": 2.002, "formation_energy_eV_per_atom": -0.628, "density_g_per_cm3": 5.8, "volume_Å3_per_atom": 9.88, "volume_above_vegards_law_percent": 1.1, "mean_nearest_neighbour_distances_Å": {"Ga–N": 1.93, "B–N": 1.67}}, "ground_state": {"method": "r²SCAN", "program": "dft", "energy_above_hull_meV_per_atom": 207}, "notes_on_the_results": {"notes": ["The valence top has only 21% of its weight at Γ, unlike an end member's, so the gap counts as neither direct nor indirect. It may be narrower in a larger cell.", "The bowing has no value, since a band edge is unlike the end members'. Taken as they stand, the gaps would give 6.92 eV.", "That figure is of the gap at Γ, which is 3.20 eV in GaN and 10.10 in BN.", "Among measured and predicted phases the hull is of GaN (P6_3mc) and BN (P6_3/mmc), and lies 19 meV per atom below the end members in this structure, from which the mixing energy is taken.", "The structure is the supercell's average, in GaN's symmetry, and the atoms lie up to 0.54 Å from its sites. A learned potential took the relaxation's first steps, and DFT finished it.", "Another structure of this formula, one from the Materials Project in space group P-43m, lies 18 meV per atom above the crystal."]}, "run_times": {"this_property": ["r²SCAN single point, 6 runs (4 atoms): from 2 s (2,025 k-points) to 16 s (245 k-points, spin-polarised) on 4 vCPUs, summing to 38 s.", "r²SCAN relaxation, 2 runs (4 atoms): 5 s (486 k-points, 6 steps) and 16 s (245 k-points, 4 steps) on 4 vCPUs.", "r²SCAN relaxation (120 atoms, 2×2×2 k-mesh, 6 steps): 6.8 min on 16 vCPUs (Intel Xeon).", "r²SCAN single point with band energies, 7 runs (4 atoms): from 1 s (486 k-points, bands at 22 k-points) to 13 s (245 k-points, bands at 125 k-points) on 4 vCPUs, summing to 26 s.", "r²SCAN single point with band energies (120 atoms, 1 k-point, bands at 4 k-points): 1.7 min on 16 vCPUs (Intel Xeon).", "The learned potential PET-MAD, first guess at the structure, which DFT may not use (4 atoms): 9 s on 4 vCPUs (Intel Xeon).", "The learned potential PET-MAD, relaxations of the shaken end members, with the choice of their supercell (120 atoms): 45 s on 4 vCPUs (Intel Xeon).", "HSE06 single point with band energies, 4 runs (4 atoms, bands at 3 k-points): from 6 s (30 k-points) to 33 s (245 k-points) on 16 vCPUs, summing to 59 s.", "icet and the learned potential PET-MAD, search for a special quasirandom structure, and its relaxation to start DFT from (120 atoms): 85 s on 4 vCPUs (Intel Xeon).", "r²SCAN+SOC single point with band energies, 2 runs (4 atoms, 30 k-points, bands at 3 k-points): 3 to 8 s each on 4 vCPUs (AMD EPYC).", "HSE06 single point with unfolded bands (120 atoms, 1 k-point, bands at 2 k-points): 17 min on 16 vCPUs (Intel Xeon).", "Together these used 7.4 vCPU-hours.", "Its runs, timed or not, include those on its pure end members."]}}